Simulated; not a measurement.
{"formula": "C34H32N4O8Zn2", "space_group": "P-1", "property": "Bader charges", "method": {"name": "r²SCAN+rVV10, with Bader's analysis of the density", "program": "our DFT code", "known_error": "In our tests on over 100 crystals, our DFT code's and VASP's mean charges of an element differed by 0.01 e in the median, and by about 0.3 e at most, in perchlorates, where our DFT code's match a calculation with all the electrons."}, "notes": ["Sites are numbered by element in the order of the structure's list, and are given only where an element's atoms differ by 0.05 e or more.", "A Bader charge is not an oxidation state: in a salt it's usually smaller, and in an alloy it also counts how the atoms share the space.", "Our own script averages the atoms' charges, and gives any maximum of the density on a bond between two like atoms of a non-metal or metalloid to those atoms.", "The remaining notes are on the crystal's structure and ground state.", "The gap in r²SCAN+rVV10 is typically 20 to 30% too narrow, by our tests."], "structure": {"cell": {"a": 7.748, "b": 10.185, "c": 10.252, "alpha": 91.76, "beta": 107.42, "gamma": 106.31}, "sites": [["N", "2i", 0.1339, 0.0297, 0.1364], ["N", "2i", 0.2737, 0.8369, 0.5912], ["H", "2i", 0.0378, 0.8202, 0.0494], ["H", "2i", 0.0425, 0.8669, 0.8188], ["H", "2i", 0.0533, 0.9191, 0.5625], ["H", "2i", 0.1176, 0.893, 0.2886], ["H", "2i", 0.1103, 0.5234, 0.0902], ["H", "2i", 0.156, 0.0457, 0.875], ["H", "2i", 0.1787, 0.0718, 0.3442], ["H", "2i", 0.1801, 0.6699, 0.9123], ["H", "2i", 0.2274, 0.2764, 0.8969], ["H", "2i", 0.2711, 0.9139, 0.0565], ["H", "2i", 0.2787, 0.3267, 0.2297], ["H", "2i", 0.2648, 0.1618, 0.6405], ["H", "2i", 0.383, 0.794, 0.2882], ["H", "2i", 0.4655, 0.4297, 0.37], ["H", "2i", 0.4845, 0.2285, 0.081], ["H", "2i", 0.4915, 0.2299, 0.3736], ["Zn", "2i", 0.1003, 0.6426, 0.5214], ["C", "2i", 0.054, 0.9527, 0.8912], ["C", "2i", 0.128, 0.9217, 0.0371], ["C", "2i", 0.2008, 0.997, 0.277], ["C", "2i", 0.2049, 0.4616, 0.3529], ["C", "2i", 0.2067, 0.9442, 0.5959], ["C", "2i", 0.2482, 0.4333, 0.6996], ["C", "2i", 0.2554, 0.5654, 0.09], ["C", "2i", 0.2946, 0.6497, -0.0077], ["C", "2i", 0.3252, 0.0779, 0.6393], ["C", "2i", 0.3411, 0.4313, 0.2851], ["C", "2i", 0.3741, 0.3207, 0.9021], ["C", "2i", 0.3984, 0.5318, 0.1902], ["C", "2i", 0.4085, 0.0097, 0.3214], ["C", "2i", 0.4132, 0.4087, 0.8057], ["C", "2i", 0.4614, 0.8599, 0.6324], ["C", "2i", 0.4791, 0.8984, 0.3195], ["C", "2i", 0.4818, 0.7069, -0.0042], ["O", "2i", 0.0797, 0.359, 0.3688], ["O", "2i", 0.1039, 0.3294, 0.6461], ["O", "2i", 0.2322, 0.5856, 0.395], ["O", "2i", 0.2624, 0.5542, 0.6698]], "relaxed_in": "r²SCAN+rVV10", "starting_structure": "a measured one from the Crystallography Open Database"}, "values": {"mean_charges_e": {"N": -1.22, "H": 0.05, "Zn": 1.35, "C": 0.31, "O": -1.26}, "charges_of_unlike_sites_e": {"N1": -1.07, "N2": -1.36, "H1": -0.01, "H2": 0.03, "H3": 0.07, "H4": 0.03, "H5": 0.04, "H6": 0.0, "H7": 0.02, "H8": 0.05, "H9": 0.05, "H10": 0.03, "H11": 0.05, "H12": 0.11, "H13": 0.12, "H14": 0.07, "H15": 0.06, "H16": 0.1, "C1": 0.34, "C2": 0.35, "C3": 0.36, "C4": 1.71, "C5": 0.52, "C6": 1.71, "C7": -0.04, "C8": -0.04, "C9": -0.03, "C10": -0.01, "C11": -0.03, "C12": 0.0, "C13": 0.01, "C14": -0.03, "C15": 0.53, "C16": -0.04, "C17": -0.02}, "mean_basin_volumes_Å3": {"N": 12.6, "H": 6.5, "Zn": 9.4, "C": 9.1, "O": 15.9}}, "ground_state": {"method": "r²SCAN+rVV10", "program": "our DFT code", "energy_above_hull_meV_per_atom": 169, "magnetic_order": "none"}, "notes_on_the_results": {"notes": ["The basins leave out 3% of the cell, where the density is under 0.001 electrons per bohr³."]}, "run_times": {"this_property": ["Our DFT code, r²SCAN+rVV10 single point with Bader charges (80 atoms, 60 k-points): 52 s on 16 vCPUs (AMD EPYC)."]}}